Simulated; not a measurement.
{"formula": "Rb2BaAcF8", "space_group": "I-4m2", "property": "relaxed structure and formation energy", "method": {"name": "r²SCAN", "program": "dft", "known_error": "On oxides and halides in our tests, it missed measured formation enthalpies by 0.07 eV per atom and volumes by 1% on average."}, "notes": ["A learned potential took the relaxation's first steps, and DFT finished it. No distortion of lower symmetry was looked for, except any that an order of spins or orbitals brings, so the crystal may be unstable against one.", "The values with spin–orbit coupling rest on a further run, with no atom moved and the spins started along c. All the others leave it out.", "The hull is built from a list of measured and predicted phases of these elements, in the same method. Most of those were relaxed by a learned potential and then loosely by DFT, which in a few left the potential's cell as it was.", "The states at the Fermi level are averaged over about 0.1 eV.", "A label such as Rb1 counts that element's sites, in the structure's order.", "The formation energy is relative to bcc Rb, bcc Ba, fcc Ac and F₂ molecules.", "Our list of phases has no other structure of this formula, so none was compared.", "Actinium has no stable isotope, so this crystal is radioactive.", "r²SCAN can give a metal moments that are too large, or that the real one lacks, and can choose the wrong order."], "caution": "Some of these results are doubtful; see the notes after them.", "values": {"formation_energy_eV_per_atom": -3.492, "energy_above_hull_meV_per_atom": 81, "cohesive_energy_eV_per_atom": 4.67, "band_gap_eV": 0.0, "states_at_fermi_level_per_eV_per_atom": 1.17, "unenhanced_sommerfeld_coefficient_mJ_per_K2_per_mol_of_atoms": 2.76, "density_g_per_cm3": 4.63, "volume_Å3_per_atom": 20.56, "magnetic_order": "ferromagnetic", "kind_of_order_is_decided_in_this_method": false, "net_moment_μB_per_formula_unit": 1.0, "formation_energy_with_spin_orbit_eV_per_atom": -3.495, "band_gap_with_spin_orbit_eV": 0.0, "states_at_fermi_level_with_spin_orbit_per_eV_per_atom": 0.94, "dimensions_of_bonding": 3, "is_polar": false, "nearest_neighbours_Å": {"Ac–F": 2.51, "Ba–F": 2.67, "Rb–F": 2.85}, "neighbours": {"Rb1": "8 F at 2.85 Å [RbF₈ cube]", "Rb2": "8 F at 2.85 Å [RbF₈ cube]", "Ba": "8 F at 2.67 Å [BaF₈ cube]", "Ac": "8 F at 2.51 Å [AcF₈ cube]", "F": "1 Ac at 2.51 Å, 1 Ba at 2.67 Å and 2 Rb at 2.85 Å"}, "lowest_mixture_of_other_formulas": [{"formula": "RbAcF4", "space_group": "Pnma", "share_of_atoms": 0.5, "formation_energy_eV_per_atom": -4.036, "structure_is_by_analogy": true}, {"formula": "BaF2", "space_group": "Fm-3m", "share_of_atoms": 0.25, "formation_energy_eV_per_atom": -4.183, "structure_is_from": "the Materials Project"}, {"formula": "RbF2", "space_group": "I4/mmm", "share_of_atoms": 0.25, "formation_energy_eV_per_atom": -2.038, "structure_is_from": "Alexandria"}], "energy_above_that_mixture_meV_per_atom": 81}, "structure": {"cell": {"a": 6.304, "c": 12.417}, "sites": [["Rb", "2a", 0, 0, 0], ["Rb", "2c", 0, 0.5, 0.25], ["Ba", "2b", 0, 0, 0.5], ["Ac", "2d", 0, 0.5, 0.75], ["F", "16j", 0.2147, 0.2606, 0.6301]], "relaxed_in": "r²SCAN", "before_relaxation": {"source": "a calculated one from the Alexandria database", "space_group": "I-4m2", "cell": {"a": 6.414, "c": 12.444}, "sites": [["Rb", "2a", 0, 0, 0], ["Rb", "2c", 0, 0.5, 0.25], ["Ba", "2b", 0, 0, 0.5], ["Ac", "2d", 0, 0.5, 0.75], ["F", "16j", 0.2131, 0.2627, 0.6308]]}}, "notes_on_the_results": {"notes": ["Through its 8 F, Ba shares edges with 4 Ac. Through its 8 F, Ac shares edges with 4 Ba. That count leaves out Rb.", "The relaxed crystal is itself among the listed phases, one from Alexandria.", "The magnetic order is undecided, since a rougher run with opposed spins, which are slight within the atomic spheres, ended near or below parallel spins and wasn't followed up.", "Any gap is under 0.05 eV. Its Fermi level lies less than 0.1 eV below a gap of about 7.3 eV, with 1 hole between them for every 12 atoms. The crystal's carriers and moments are those of holes in its anions' p bands. A functional without exact exchange spreads such holes too far, and so can a hybrid on the same symmetric structure. A real crystal would probably trap them, on single anions or in bonds between two, and not be a magnetic metal.", "Spin–orbit coupling's change in the states at the Fermi level is so large that it may come from a sharp peak in the density of states, and is then unreliable."]}, "run_times": {"relaxation_and_ground_state": ["The learned potential PET-MAD, first guess at the structure, which DFT may not use (12 atoms): 9 s on 4 vCPUs (Intel Xeon).", "r²SCAN single point, 10 runs (12 atoms): from 23 s (36 k-points, spin-polarised) to 7.2 min (147 k-points, spin-polarised, light settings) on 4 vCPUs (Intel Xeon), summing to 17 min.", "r²SCAN single point, 3 runs (spin-polarised): from 14 s (24 atoms, 64 k-points, light settings) to 35 s (12 atoms, 147 k-points, light settings) on 16 vCPUs, summing to 83 s.", "r²SCAN relaxation, 3 runs (12 atoms): from 30 s (147 k-points, 6 steps) to 2.1 min (147 k-points, spin-polarised, 7 steps) on 16 vCPUs (Intel Xeon), summing to 3.7 min.", "r²SCAN single point with band energies, 2 runs (12 atoms, 392 k-points, spin-polarised): 32 s (bands at 3 k-points) and 62 s (bands at 100 k-points) on 16 vCPUs (Intel Xeon).", "r²SCAN single point with density of states (12 atoms, 75 k-points, 600-point k-mesh for the density of states, spin-polarised): 21 s on 16 vCPUs (Intel Xeon).", "r²SCAN+SOC single point with density of states (12 atoms, 75 k-points, 600-point k-mesh for the density of states): 99 s on 16 vCPUs (Intel Xeon).", "Together these used 3.5 vCPU-hours."]}}